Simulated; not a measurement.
{"formula": "In2Se5", "space_group": "C2/m", "property": "electronic permittivity and Born charges", "method": {"name": "HSE06 perturbation theory, with the ions held, on the structure from r²SCAN+rVV10", "program": "dft", "known_error": "In our tests of HSE06 on 19 crystals without moments, the electronic permittivity was typically 2% from the measured one, and at worst 35% too low."}, "notes": ["Those differ slightly, which adds to the error of any difference between the runs, and can by itself fail a check.", "The indices and the reflectance, at normal incidence, hold well below the gap and above the vibrations, and the polarisability is by Clausius and Mossotti's relation. A single permittivity is a mean over directions, and the single index and the reflectance follow from the mean electronic permittivity. The principal indices are listed lowest first, and the birefringence is their spread.", "Tensors have x along a and y in the plane of a and b, and a Born tensor is that of the atom at its site's listed position, with a row for each direction of the field. An element's sites are numbered in the structure's order."], "caution": "Some of these results are doubtful; see the notes after them.", "structure": {"cell": {"a": 12.684, "b": 3.935, "c": 9.192, "beta": 123.75}, "sites": [["In", "4i", 0.3883, 0, 0.6129], ["Se", "2a", 0, 0, 0], ["Se", "4i", 0.1761, 0, 0.6113], ["Se", "4i", 0.4022, 0, 0.0926]], "relaxed_in": "r²SCAN+rVV10", "starting_structure": "a calculated one from the Open Quantum Materials Database"}, "values": {"electronic_permittivity": 9.16, "refractive_index": 3.03, "principal_refractive_indices": [2.527, 2.802, 3.639], "birefringence": 1.113, "reflectance_below_the_gap": 0.253, "electronic_polarisability_Å3_per_formula_unit": 33.3, "electronic_permittivity_tensor": [[6.87, 0, -0.69], [0, 13.2, 0], [-0.69, 0, 7.36]], "born_charges_e": [{"site": "In", "mean": 2.67, "tensor": [[1.82, 0, -0.12], [0, 3.1, 0], [0.91, 0, 3.09]]}, {"site": "Se1", "mean": 3.62, "tensor": [[1.5, 0, -1.0], [0, 9.71, 0], [-2.15, 0, -0.34]]}, {"site": "Se2", "mean": -1.89, "tensor": [[-1.56, 0, 0.12], [0, -2.59, 0], [-0.42, 0, -1.51]]}, {"site": "Se3", "mean": -2.59, "tensor": [[-1.01, 0, 0.51], [0, -5.37, 0], [0.59, 0, -1.41]]}]}, "ground_state": {"method": "r²SCAN+rVV10", "program": "dft", "energy_above_hull_meV_per_atom": 55, "magnetic_order": "none"}, "notes_on_the_results": {"notes": ["The field's first k-mesh was too coarse, so HSE06's response is from a finer one.", "Light that passes straight through the layers has indices of 2.656 and 3.639, which differ by 0.983.", "Where the gap without exact exchange is narrow or closed, as it is here, HSE06's electronic permittivity can be far off.", "The structure's stability wasn't tested in HSE06. In r²SCAN+rVV10 a vibration at Γ is imaginary, at 96i cm⁻¹.", "The remaining notes are on the crystal's structure and ground state.", "Another structure of this formula, one built by analogy with a form of In₂Te₅, in space group Cc, lies 36 meV per atom below the crystal.", "At its size, the gap in r²SCAN+rVV10 is typically 20 to 40% too narrow, by our tests, and can be under half the real one."]}, "run_times": {"this_property": ["HSE06 single point (7 atoms, 48 k-points): 16 s on 16 vCPUs (Intel Xeon).", "HSE06 DFPT permittivity and Born charges with their ground state (7 atoms, 48 k-points): 19 min on 16 vCPUs (AMD EPYC).", "r²SCAN DFPT permittivity and Born charges with their ground state (7 atoms, 48 k-points): 57 s on 16 vCPUs (AMD EPYC).", "r²SCAN DFPT permittivity and Born charges with their ground state (7 atoms, 120 k-points, further k-points of its own for the field's response): 2.8 min on 4 vCPUs (Intel Xeon Platinum 8488C).", "HSE06 DFPT permittivity and Born charges with their ground state (7 atoms, 192 k-points, further k-points of its own for the field's response): 3.3 min on 32 vCPUs (AMD EPYC).", "Together these used 7.3 vCPU-hours."]}}